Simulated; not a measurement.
{"formula": "CaScBO4", "space_group": "P2_1/m", "property": "band gap", "method": {"name": "HSE06, without phonons or spin–orbit coupling, but for the values that name the coupling", "program": "dft", "known_error": "In our tests on crystals other than halides to which it gave 4 to 6 eV, HSE06 missed 14 measured band gaps by 0.4 eV on average, nearly always too narrow, and 28 edges of absorption by as much, either way."}, "notes": ["HSE06's band edges were sought on its k-mesh, at points where the ground state's bands lie at or near their edges, and where its own levels pointed to a narrower gap. So a place that symmetry doesn't fix is usually taken from those bands, and is only rough.", "Coordinates of k are in the reciprocal axes of the conventional cell."], "values": {"band_gap_eV": 5.38, "gap_type": "indirect", "valence_top_at": "Γ", "conduction_bottom_at": "zone-boundary point k = (0.5, 0, 0)", "least_direct_gap_eV": 5.54, "least_direct_gap_at": "near k = (0.29, 0, −0.04)", "band_gap_with_spin_orbit_eV": 5.38}, "structure": {"cell": {"a": 4.837, "b": 5.055, "c": 6.23, "beta": 107.66}, "sites": [["Ca", "2e", 0.2092, 0.25, 0.4267], ["Sc", "2e", 0.2868, 0.25, 0.9574], ["B", "2e", 0.7339, 0.25, 0.8149], ["O", "2e", 0.9101, 0.25, 0.0542], ["O", "2e", 0.9231, 0.25, 0.6681], ["O", "4f", 0.4656, 0.5197, 0.2262]], "relaxed_in": "r²SCAN", "starting_structure": "a calculated one from the Alexandria database"}, "ground_state": {"method": "r²SCAN", "program": "dft", "energy_above_hull_meV_per_atom": 86, "band_gap_eV": 4.11, "magnetic_order": "none"}, "notes_on_the_results": {"notes": ["Spin–orbit coupling doesn't change the gap in r²SCAN on this structure, and so is taken not to change HSE06's.", "The remaining notes are on the crystal's structure and ground state.", "The crystal lies 86 meV per atom above another structure of this formula, a measured one (COD 7044319) in space group Pnma."]}, "run_times": {"this_property": ["HSE06 single point with band energies (14 atoms, 36 k-points, bands at 4 k-points): 10 s on 16 vCPUs (AMD EPYC).", "r²SCAN+SOC single point with band energies (14 atoms, 60 k-points, with a search for the band edges over many further k-points): 36 s on 16 vCPUs (Intel Xeon).", "Together these used 12 vCPU-minutes.", "Of these, the runs added for a study of the band edges with spin–orbit coupling (methods run: r²SCAN+SOC) used 9.6 vCPU-minutes.", "A calculation may also rest on runs that weren't added for it."]}}